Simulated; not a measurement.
{"formula": "CdZn2O3", "space_group": "Cc", "property": "surface energy and band edges", "of": {"face": "(1 1 0)", "terminations": ["half a plane of Cd, with O at 0.63 Å beneath it as cut", "half a plane of Cd, with O at 0.19 Å and Zn at 0.80 Å beneath it as cut"]}, "method": {"name": "r²SCAN on a slab", "program": "dft"}, "notes": ["The cut leaves half of one plane on each side, and a face that ends in a whole plane can have very different values.", "The slab's two sides differ, so its energy and stress are their means, and any pair of numbers is in the order of the terminations.", "The slab is bare and stoichiometric. A learned potential (PET-OMat) chose its cut.", "The remaining notes are on the crystal's structure and ground state.", "The gap of an oxide of Zn, Cd, In or tetravalent Sn in r²SCAN is often half the real one."], "caution": "Some of these results are doubtful; see the notes after them.", "values": {"mean_surface_energy_J_per_m2": null, "ionisation_energy_eV": null, "electron_affinity_eV": null}, "structure": {"cell": {"a": 5.761, "b": 10.081, "c": 5.713, "beta": 108.58}, "sites": [["Cd", "4a", 0, 0.0876, 0], ["Zn", "4a", 0.0004, 0.4176, 0.0068], ["Zn", "4a", 0.0017, 0.2558, 0.508], ["O", "4a", 0.0987, 0.4189, 0.3716], ["O", "4a", 0.1405, 0.2671, 0.8741], ["O", "4a", 0.1429, 0.0986, 0.403]], "relaxed_in": "r²SCAN", "starting_structure": "a calculated one from the Alexandria database", "slab": {"atoms": 120, "thickness_A": 24.0, "surface_cell": {"a": 7.47, "b": 8.77, "gamma": 89.1}}}, "ground_state": {"method": "r²SCAN", "program": "dft", "energy_above_hull_meV_per_atom": 47, "magnetic_order": "none"}, "notes_on_the_results": {"notes": ["As cut, the slab seems to have an electric field inside, from a polar cut or from charge that passes between its sides, and it wasn't relaxed. Another termination of this face needn't have one. Such a field tilts a slab's levels, and makes its energy depend on its thickness. So its figures are unreliable, and none is given as a value.", "The cut breaks 9.2 Cd–O (2.19 Å) and 6.1 Zn–O (1.96 to 1.99 Å) bonds per nm², for the two new faces together."], "on_the_method": {"known_error": "None applies, since it gives no value."}}, "run_times": {"this_property": ["The learned potential PET-OMat, first guess at the structure, which DFT may not use (12 atoms): 8 s on 4 vCPUs (AMD EPYC).", "The learned potential PET-OMat, screening and relaxations of candidate slabs, 5 runs (at most 128 atoms): from 52 s (1 face) to 9.1 min (14 faces) on 16 vCPUs, summing to 16 min.", "r²SCAN relaxation in a fixed cell, 4 runs (cell with vacuum): from 32 s (36 atoms, 16 k-points, 3 steps) to 3.1 min (120 atoms, 8 k-points, 5 steps) on 16 vCPUs (AMD EPYC), summing to 6.1 min.", "r²SCAN single point, 19 runs: from 27 s (84 atoms, 3 k-points, cell with vacuum) to 12 min (120 atoms, 56 k-points, cell with vacuum) on 16 vCPUs (AMD EPYC), summing to 44 min.", "r²SCAN single point, 6 runs: from 19 s (12 atoms, 175 k-points) to 43 s (36 atoms, 9 k-points, cell with vacuum) on 4 vCPUs, summing to 3.1 min.", "r²SCAN single point with band energies, 2 runs (cell with vacuum): 96 s (48 atoms, 25 k-points, bands at 38 k-points) and 5.7 min (120 atoms, 10 k-points, bands at 22 k-points) on 16 vCPUs (AMD EPYC).", "r²SCAN single point with band energies (12 atoms, 5×5×5 k-mesh, bands at 1 k-point): 14 s on 4 vCPUs (AMD EPYC).", "HSE06 single point (12 atoms, 5×5×5 k-mesh): 27 s on 16 vCPUs (AMD EPYC).", "HSE06 single point, 2 runs (cell with vacuum): 5.7 min (36 atoms, 9 k-points) and 42 min (84 atoms, 3 k-points) on 16 vCPUs (AMD EPYC).", "Together these used 32 vCPU-hours.", "These runs were for 7 cuts of its faces together."]}}